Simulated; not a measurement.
{"fragment": "CH3N(C)CH2", "formula": "C3H5N", "face": "W(110)", "about": "Part of a network of reactions for the thermal atomic layer deposition of W on itself. The slab was cut from the crystal at rev-vdW-DF2's lattice (a = 3.172 Å), and is 6.7 Å thick, with its lowest 50% of atoms held. In rev-vdW-DF2's tests of this slab with Cl, CO and an adatom, a finer k-mesh than the energies' moved an energy of adsorption by up to 0.04 eV (2.1%), a wider cell (where the site was the same) by 0.010 eV (0.5%), and more held layers by 0.02 eV (0.8%), where the percentages are of those energies' mean size.", "method": "Plane-wave PAW DFT. rev-vdW-DF2 made the structures and vibrations, from starts that learned potentials proposed, and r²SCAN+rVV10, optB88-vdW and RPBE are single points on those structures. optB88-vdW is close kin to rev-vdW-DF2, so their agreement shows little, and RPBE has no dispersion, so it binds large fragments too weakly. A star marks what is adsorbed. Each fragment is alone in its cell on a clean face, where a film that grows is crowded and rough. Energies are electronic, with no zero-point energy unless they say so. The slab is W64, with its lowest 32 atoms held, in a cell of 1.14 nm² by 25 Å, with a dipole correction. Its k-mesh is 3×3 for structures and 3×3 for energies, which are extrapolated from a Gaussian smearing of 0.2 eV. Each energy had a search for lower electronic states. rev-vdW-DF2's also tested for a magnet, and the other methods have spin only where it found one. Free molecules and solids were relaxed in rev-vdW-DF2 too, in cells and meshes of their own, and each method has one cutoff for them and the slab. Atoms count as bonded within 1.22 times the sum of their covalent radii plus 0.1 Å, and hollows of different stacking aren't told apart. Wavenumbers are with the slab held still, so by the reduced mass the stretch of a bond to one of its atoms is too low, by up to about half where that atom is much the lighter.", "search": "The learned potential PET-MAD relaxed 112 starts, which were made by docking it at random sites. It then tried 64 changes to the lowest. Another learned potential relaxed 144 more starts. DFT relaxed 5 of the proposed structures.", "known_errors": ["Against 9 binding energies of H, O and small molecules on Ru, Rh and Ir, derived from measurements, the mean absolute error was 0.33 eV (29% of the mean size) in rev-vdW-DF2, 0.49 (43%) in r²SCAN+rVV10, 0.33 (29%) in optB88-vdW and 0.29 (25%) in RPBE. In rev-vdW-DF2, all of them were too strong. RPBE's error is mostly that of NH₃ and two alkanes, which it binds too weakly or not at all. In rev-vdW-DF2, 7 differences between them of over 0.2 eV (0.61 on average) were 25% off, and 100% had the right sign. So rev-vdW-DF2 missed our pass mark (0.2 eV and 25%, with differences under 50% off and 85% right in sign). Trends between faces are barely tested. No measured case had a halogen, a precursor or a large ligand, or was on Mo or a compound.", "A random 75 early fragments were searched again, about three times as hard and from another seed. In rev-vdW-DF2 that found a state over 0.1 eV lower (3% of a mean formation energy) in 6 of them, by at most 0.8 eV. The larger ones among them had had about 50 to 65 starts on PET-MAD, where later ones have 112."], "formation_energy_eV": {"reaction": "3 CH4(g) + NH3(g) → CH3N(C)CH2* + 5 H2(g)", "rev-vdW-DF2": 2.02, "r²SCAN+rVV10": 2.28, "optB88-vdW": 2.05, "RPBE": 3.49, "range": "1.47 eV, 60% of their mean size (0.26 eV without RPBE)", "signs": "agree"}, "in_rev-vdW-DF2": {"bonded": "C to 3 W; N to 1 W; C to 1 W", "bonds_to_the_slab_Å": {"C1–W(s)": [2.08, 2.08, 2.22], "N2–W(s)": [2.23], "C3–W(s)": [2.24]}, "own_bonds_Å": {"C1–N2": 1.42, "N2–C3": 1.49, "C3–H4": 1.1, "C3–H5": 1.11, "N2–C6": 1.48, "C6–H7": 1.1, "C6–H8": 1.1, "C6–H9": 1.1}, "bader_charge_e": -1.25, "bader_charges_e": {"C1": -0.56, "N2": -1.05, "C3": -0.04, "H4": 0.0, "H5": 0.01, "C6": 0.31, "H7": 0.02, "H8": 0.03, "H9": 0.03}, "work_function_eV": {"clean": 5.02, "with_it": 4.48}, "d_band_centre_of_the_bonded_atoms_when_clean_eV": 0.0, "largest_move_of_a_slab_atom_Å": 0.16, "wavenumbers_cm-1": "132 141 190 233 287 358 369 521 541 583 640 830 994 1071 1078 1116 1164 1238 1380 1403 1429 1435 2896 2928 2973 3011 3042", "poses_and_their_eV_above_it_on_the_structures_mesh": [["C to 3 W; N to 1 W; C to 1 W", 0.0], ["C to 3 W; N to 1 W; C to 2 W; H to 1 W", 0.03], ["C to 3 W; N to 1 W; C to 2 W", 0.06], ["C to 3 W; N to 1 W; C to 2 W", 0.2], ["C to 3 W (×2); N to 1 W", 0.34]], "structure_Å": "C1 0.00 0.00 1.34; N2 0.16 -1.17 2.12; C3 1.58 -1.59 2.24; H4 1.61 -2.55 2.77; H5 2.13 -0.83 2.83; C6 -0.69 -1.35 3.31; H7 -0.28 -0.76 4.15; H8 -1.71 -1.02 3.08; H9 -0.70 -2.42 3.58; W(s) -0.44 -1.76 0.06; W(s) -1.42 0.87 0.09; W(s) 1.40 0.83 0.04; W(s) 2.36 -1.80 0.15"}, "run_times": ["a search for a fragment's poses with the learned potential PET-MAD (73 atoms): 253 s on 16 vCPUs (AMD EPYC).", "relaxations with a learned potential, and not DFT (73 atoms): 14 s on one shared H100.", "rev-vdW-DF2 relaxation of a slab, 6 runs (64 to 73 atoms): 78 to 520 s each on 16 vCPUs (AMD EPYC, Intel Xeon).", "rev-vdW-DF2 single point on a slab, with a search for lower electronic states, 4 runs (64 to 73 atoms): 122 to 1,197 s each on 16 vCPUs (AMD EPYC, Intel Xeon).", "r²SCAN+rVV10 single point on a slab, with a search for lower electronic states, 2 runs (64 to 73 atoms): 151 to 174 s each on 16 vCPUs (AMD EPYC).", "optB88-vdW single point on a slab, with a search for lower electronic states, 2 runs (64 to 73 atoms): 45 to 91 s each on 16 vCPUs (AMD EPYC, Intel Xeon).", "RPBE single point on a slab, with a search for lower electronic states, 2 runs (64 to 73 atoms): 29 to 67 s each on 16 vCPUs (AMD EPYC).", "rev-vdW-DF2 force constants of an adsorbate by finite differences in the DFT code, 2 runs (73 atoms): 756 to 812 s each on 16 vCPUs (AMD EPYC)."]}